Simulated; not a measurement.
{"formula": "SiI4", "space_group": "Pa-3", "property": "relaxed structure and ground state", "method": {"name": "r²SCAN+D4", "program": "dft", "in_general": "The crystal is relaxed with density functional theory in a plane-wave PAW code, using r²SCAN+D4, with spin. That is r²SCAN, a meta-GGA functional, with the D4 correction for dispersion forces. DFT starts from a learned potential's guess (PET-MAD or PET-OMat) where that lies near the starting structure, and from the starting structure too where the guess goes far. A few collinear magnetic orders are tried wherever a moment survives, and the relaxation keeps the starting symmetry unless such an order lowers it. All this is at 0 K, for perfectly ordered crystals, without zero-point energy, spin–orbit coupling or a Hubbard U. D4 adds an attraction between pairs of atoms, whose strength goes by their elements, their numbers of neighbours and their estimated charges, and a term for triples. For many elements the pairs' strength can change abruptly with the number of neighbours, which put steps of up to 40 meV per atom in the energies of their measured crystals as we scaled the cells. Such steps turned up with Be, Na, Mg, K, Ca, Cr, Mn, Fe, Co, Ni, Rb, Sr, Tc, Ru, Pd, In, Sn, Cs, Ba, Eu, Re, Os, Tl and Pb, though seldom with some of them. Smaller ones, of up to about 7 meV per atom, also turned up with some of the other elements, most often Mo and W.", "caveats": ["Spin–orbit coupling, which is left out, may narrow this gap. In our tests on 207 iodides, pooled over methods from PBE and r²SCAN to hybrids and G₀W₀, it took 0.2 eV off the gap in the median, and up to 0.5."]}, "structure": {"cell": {"a": 12.016}, "sites": [["Si", "8c", 0.1305, 0.1305, 0.1305], ["I", "8c", 0.2475, 0.2475, 0.2475], ["I", "24d", 0.0076, 0.2482, 0.019]], "relaxed_in": "r²SCAN+D4", "starting_structure": "a measured one from the Crystallography Open Database", "before_relaxation": {"space_group": "Pa-3", "cell": {"a": 11.98}, "sites": [["Si", "8c", 0.1307, 0.1307, 0.1307], ["I", "8c", 0.2471, 0.2471, 0.2471], ["I", "24d", 0.0081, 0.248, 0.02]]}}, "values": {"volume_Å3_per_atom": 43.38, "density_g_per_cm3": 4.1, "formation_energy_eV_per_atom": -0.414, "band_gap_eV": 3.14, "least_direct_gap_eV": 3.14, "magnetic_order": "none"}, "measured": ["Measured at an unlisted temperature: a = 11.980 Å (Monatshefte für Chemie 131, 813, 2000; COD 1525681). The relaxed volume is 0.9% larger. In the measured cell, the relaxed fractional coordinates put every atom within 0.02 Å of its measured place."], "notes_on_the_results": {"notes": ["Relaxed SiI₄: space group Pa-3, 40 atoms in the primitive cell, 43.38 Å³ per atom, 4.10 g/cm³", "Neighbours: Si has 4 I at 2.44 Å [SiI₄ tetrahedron]. I1 has 1 Si at 2.44 Å. I2 has 1 Si at 2.44 Å.", "The strongest bonds, judged by their lengths, form separate SiI₄ groups, and the shortest contact between those is I–I at 4.20 Å.", "Formation energy: −0.414 eV per atom, from Si (space group Fd-3m) and solid I₂ (space group Cmce).", "Magnetism: no moments survive from a start with parallel spins.", "Band gap (r²SCAN+D4): 3.14 eV, direct, at Γ. Spin–orbit coupling, which is left out, may narrow this gap. In our tests on 207 iodides, pooled over methods from PBE and r²SCAN to hybrids and G₀W₀, it took 0.2 eV off the gap in the median, and up to 0.5."]}, "run_times": {"this_calculation": ["r²SCAN+D4 single point (40 atoms, 2×2×2 k-mesh, spin-polarised): 17 s on 16 vCPUs (AMD EPYC).", "r²SCAN+D4 relaxation, 2 runs (40 atoms): 12 s (3×3×3 k-mesh, 2 steps) and 24 s (2×2×2 k-mesh, 6 steps) on 16 vCPUs (AMD EPYC).", "r²SCAN+D4 single point with band energies, 2 runs (40 atoms, 2×2×2 k-mesh): 12 s (bands at 2 k-points) and 64 s (bands at 6 k-points) on 16 vCPUs (AMD EPYC).", "Together these used 34 vCPU-minutes."]}}